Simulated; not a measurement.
{"formula": "BN", "space_group": "R3m", "property": "surface energy and band edges", "of": {"face": "(0 0 0 1)", "terminations": ["BN, with BN at 3.25 Å beneath it as cut", "BN, with BN at 3.25 Å beneath it as cut"]}, "method": {"name": "r²SCAN+rVV10 on a slab", "program": "dft"}, "notes": ["The cut breaks no bond between nearest neighbours.", "The slab's two sides end in the same planes, but their atoms may lie differently, so its energy and stress are their means, and any pair of numbers has one for each.", "The slab is bare and stoichiometric. A learned potential (PET-OMat) chose its cut.", "The remaining notes are on the crystal's structure and ground state.", "The gap in r²SCAN+rVV10 is typically 20 to 30% too narrow, by our tests."], "caution": "Some of these results are doubtful; see the notes after them.", "structure": {"cell": {"a": 2.5, "c": 9.759}, "sites": [["B", "3a", 0, 0, 0], ["N", "3a", 0, 0, 0.333]], "relaxed_in": "r²SCAN+rVV10", "starting_structure": "a calculated one from the Materials Project", "slab": {"atoms": 14, "thickness_A": 22.8, "surface_cell": {"a": 2.5, "b": 2.5, "gamma": 120.0}}}, "values": {"mean_surface_energy_J_per_m2": null, "ionisation_energy_eV": null, "electron_affinity_eV": null}, "ground_state": {"method": "r²SCAN+rVV10", "program": "dft", "energy_above_hull_meV_per_atom": 0, "magnetic_order": "none"}, "notes_on_the_results": {"notes": ["As cut, the slab has an electric field inside, from a polar cut or from charge that passes between its sides, and it wasn't relaxed. Another termination of this face needn't have one. Such a field tilts a slab's levels, and makes its energy depend on its thickness. So its figures are unreliable, and none is given as a value."], "on_the_method": {"known_error": "None applies, since it gives no value."}}, "run_times": {"this_property": ["The learned potential PET-OMat, first guess at the structure, which DFT may not use (2 atoms): 9 s on 4 vCPUs (Intel Xeon).", "The learned potential PET-OMat, screening and relaxations of candidate slabs (at most 128 atoms, 12 faces): 2.5 min on 16 vCPUs (Intel Xeon).", "r²SCAN+rVV10 single point, 2 runs: 4 s (2 atoms, 8×8×8 k-mesh) and 8 s (14 atoms, 64 k-points, cell with vacuum) on 4 vCPUs (AMD EPYC).", "r²SCAN+rVV10 single point with band energies, 2 runs (2 atoms, bands at 1 k-point): 4 s (500 k-points) and 4 s (320 k-points) on 4 vCPUs (AMD EPYC).", "HSE06 single point with band energies (2 atoms, 320 k-points, bands at 6 k-points): 5 s on 16 vCPUs (AMD EPYC).", "Together these used 42 vCPU-minutes."]}}